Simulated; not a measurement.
{"formula": "Cu2CdO3", "space_group": "Pmmn", "property": "band gap", "method": {"name": "HSE06, without phonons or spin–orbit coupling", "program": "dft", "known_error": "In our tests on nine magnetic oxides of copper, HSE06's gap was always wider than the measured one, by 1.4 eV on average."}, "notes": ["Whether the gap is direct is judged in the zone of the magnetic cell, which is twice as large as the crystal's primitive cell and folds its bands.", "Excitations within a partly filled d shell can absorb light far below this gap.", "The remaining notes are on the crystal's structure and ground state.", "r²SCAN can choose the wrong magnetic order, or give one to a crystal that really has none."], "values": {"band_gap_eV": 2.51, "gap_type": "indirect", "least_direct_gap_eV": 2.95, "sizes_of_the_largest_moments_within_atomic_spheres_μB": {"Cu": 0.69}}, "structure": {"origin_choice": 2, "cell": {"a": 3.975, "b": 9.944, "c": 3.587}, "sites": [["Cu", "4e", 0.25, 0.5849, 0.153], ["Cd", "2a", 0.25, 0.25, 0.3292], ["O", "2b", 0.25, 0.75, 0.4189], ["O", "4e", 0.25, 0.0813, 0.887]], "relaxed_in": "r²SCAN", "starting_structure": "a calculated one from the Materials Project"}, "ground_state": {"method": "r²SCAN", "program": "dft", "energy_above_hull_meV_per_atom": 40, "band_gap_eV": 1.18, "magnetic_order": "antiferromagnetic"}, "run_times": {"this_property": ["HSE06 single point with band energies (24 atoms, 32 k-points, bands at 7 k-points, spin-polarised): 93 s on 16 vCPUs (Intel Xeon 6975P-C)."]}}